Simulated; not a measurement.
{"material": "amorphous Si₇₄Y₂₆ oxide", "nominal_atomic_percent": {"O": 65.16, "Si": 25.78, "Y": 9.06}, "how_its_cells_were_made": "The learned potential PET-MAD-S 1.6 cooled 6 melts of about 100 atoms (starting temperature 3800 to 4400 K) at 83 to 96 K/ps, with its pressure corrected to DFT's, to 45% of their starting temperature, and then to 300 K in a few ps. VASP, in r²SCAN+rVV10 without spin, then relaxed each glass's atoms and volume at 0 K. Springs kept the hot anions from pairing. So fast a quench leaves more disorder than a real glass has, and the composition may really crystallise or unmix.", "cell": "Number 4 of 6. One cell's values scatter about the glass's.", "atoms_in_the_cell": {"O": 64, "Si": 26, "Y": 8}, "structure": {"method": "A learned potential's quench, last relaxed in r²SCAN+rVV10 by our DFT code.", "cubic_cell_side_angstrom": 11.079, "positions_angstrom": {"O": [[5.54, 10.58, 2.23], [0.42, 4.05, 3.38], [8.78, 7.87, 0.22], [10.81, 5.63, 5.36], [0.29, 3.68, 0.85], [9.66, 0.06, 1.46], [10.31, 9.88, 3.72], [10.7, 9.21, 10.21], [2.61, 3.18, 2.16], [1.11, 9.64, 8.19], [6.24, 8.7, 4.05], [4.84, 1.97, 1.45], [1.97, 6.55, 4.31], [4.36, 7.06, 0.17], [4.59, 4.68, 1.45], [4.9, 9.62, 10.63], [9.37, 7.32, 8.77], [8.41, 5.82, 2.05], [6.26, 8.25, 1.33], [6.35, 7.98, 9.58], [3.61, 0.19, 9.21], [8.67, 4.8, 8.3], [1.94, 2.13, 4.81], [8.18, 3.2, 1.93], [9.84, 10.47, 6.29], [4.99, 4.72, 9.81], [4.2, 2.83, 8.12], [1.02, 1.22, 7.14], [8.69, 8.33, 5.18], [8.92, 4.34, 4.19], [4.16, 6.89, 2.85], [3.4, 0.55, 3.32], [3.23, 3.12, 10.73], [7.05, 10.08, 6.23], [1.63, 6.46, 6.9], [0.52, 1.57, 2.2], [6.24, 1.05, 7.5], [7.27, 5.76, 10.72], [6.76, 3.39, 8.36], [1.19, 7.19, 9.63], [1.64, 3.81, 6.75], [4.45, 9.14, 7.48], [4.55, 6.4, 7.69], [2.29, 5.97, 1.27], [0.07, 0.92, 10.37], [0.06, 5.09, 8.53], [2.48, 4.74, 8.96], [3.93, 0.85, 5.89], [6.49, 4.48, 3.63], [8.02, 9.6, 2.52], [8.45, 9.83, 9.18], [2.13, 9.47, 10.59], [5.91, 3.33, 6.02], [3.23, 0.05, 0.87], [9.85, 5.63, 10.69], [0.24, 8.25, 5.52], [6.41, 7.64, 6.46], [8.5, 0.74, 3.86], [10.63, 2.92, 5.56], [4.28, 5.18, 4.87], [9.01, 2.01, 7.62], [3.96, 7.74, 5.38], [4.48, 2.73, 4.05], [8.75, 2.77, 10.05]], "Si": [[7.13, 8.68, 5.42], [9.12, 10.7, 2.91], [3.49, 10.39, 10.51], [9.19, 8.57, 9.89], [1.0, 3.1, 2.2], [8.48, 6.26, 0.48], [3.45, 1.58, 4.57], [6.47, 9.28, 2.55], [1.03, 2.45, 6.11], [3.87, 3.26, 1.17], [4.34, 0.54, 2.01], [3.81, 3.83, 9.36], [4.74, 7.68, 6.8], [7.96, 4.43, 2.87], [8.36, 3.15, 8.58], [1.07, 8.74, 9.53], [3.86, 6.15, 1.42], [0.88, 6.76, 5.48], [5.32, 3.97, 4.62], [3.6, 6.56, 4.33], [5.54, 8.12, 10.96], [10.06, 9.25, 5.23], [10.46, 4.23, 4.59], [5.67, 2.55, 7.46], [1.49, 5.08, 7.71], [9.75, 5.76, 9.04]], "Y": [[0.69, 10.91, 0.92], [9.65, 2.21, 0.75], [8.12, 0.89, 5.91], [1.13, 5.32, 10.79], [6.39, 5.81, 8.76], [10.49, 0.24, 8.45], [6.29, 10.02, 8.38], [2.84, 10.77, 7.29]]}}, "density": {"method": "The volume that VASP's r²SCAN+rVV10 gave after the learned potential's quench.", "known_error": "It was 4% from the measured density (root mean square) in 45 oxide glasses and dense films.", "g_per_cm3": 3.01}, "thermal_conductivity": {"method": "Calculated by the harmonic theory of Allen and Feldman, in r²SCAN+rVV10 without spin, by our plane-wave PAW DFT code. That relaxed the cell's atoms again at its volume, to 0.003 eV/Å, and found its force constants by perturbation theory, at 500 eV and Γ. They were interpolated to 4×4×4 wavevectors, with the long-ranged forces of the Born charges. A mode's diffusivity sums its couplings to the others by the heat flux, and we gave that sum's delta function a Gaussian's standard deviation of 1.4 meV, which is four spacings of the lower half of the modes. The modes have Bose–Einstein statistics, and the structure is frozen at every temperature. Anharmonicity, the long free paths of sound waves, any electrons' heat and a film's interfaces are left out.", "known_error": "It usually reads low, and it failed its check on films. For about 55 bulk oxide glasses at room temperature, it gave a median 0.8 of the measured value, and 0.65 to 1.1 for eight in ten. About a quarter of those were measured as diffusivities, which we multiplied by our own heat capacities. For 19 oxide and nitride films the median was 0.8 too, but that range was 0.5 to 1.6, and it predicted the changes between one laboratory's films no better than assuming none. In–Zn and In–Ga–Zn oxides read 0.45 to 0.75, and no oxide of Hf or Zr could be checked. Other temperatures are nearly unchecked, and the cold values can be much lower still, as Si₃N₄'s was at 100 K.", "at_300_k_w_per_m_k": 0.788, "along_x_y_and_z_at_300_k_w_per_m_k": [0.806, 0.711, 0.847], "by_temperature_w_per_m_k": {"100 K": 0.404, "150 K": 0.554, "200 K": 0.657, "250 K": 0.732, "300 K": 0.788, "400 K": 0.866, "500 K": 0.915, "600 K": 0.947}}, "dielectric_response": {"method": "Perturbation theory in r²SCAN+rVV10 by our DFT code, on a shifted 2×2×2 mesh, with the ions' part from the harmonic modes at Γ. One soft mode can dominate that part in a cell.", "known_error": "These weren't themselves checked against measurements. In 356 oxide cells both constants were a median 2% above those of a method in VASP, whose static constant erred by about 25% against measured oxides. That one was 1.6 to 1.8 times too high for five of nine films with much La or Zr, and only 0.4 to 0.6 of the four highest measured constants, those of Nb₂O₅, SrTa₂O₆, LaLuO₃ and a bismuth borate.", "electronic_dielectric_constant": 2.57, "static_dielectric_constant": 6.97, "mean_born_charges_e": {"O": -1.77, "Si": 3.28, "Y": 3.52}}, "run_times": ["r²SCAN+rVV10 relaxation, perturbation theory with a field and Allen–Feldman sums in our DFT code (98 atoms): 427 s on 16 vCPUs (AMD EPYC)."]}